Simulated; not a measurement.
{"material": "amorphous Zr₅₈Al₃₇Ti₅ oxide", "nominal_atomic_percent": {"Al": 13.14, "O": 64.48, "Ti": 1.78, "Zr": 20.6}, "how_its_cells_were_made": "The learned potential PET-MAD-S 1.6 cooled 6 melts of about 100 atoms (starting temperature 3400 to 3900 K) at 74 to 87 K/ps, with its pressure corrected to DFT's, to 45% of their starting temperature, and then to 300 K in a few ps. VASP, in r²SCAN+rVV10 without spin, then relaxed each glass's atoms and volume at 0 K. Springs kept the hot anions from pairing. So fast a quench leaves more disorder than a real glass has, and the composition may really crystallise or unmix.", "cell": "Number 2 of 6. One cell's values scatter about the glass's.", "atoms_in_the_cell": {"Al": 12, "O": 62, "Ti": 2, "Zr": 20}, "structure": {"method": "A learned potential's quench, last relaxed in r²SCAN+rVV10 by our DFT code.", "cubic_cell_side_angstrom": 10.51, "positions_angstrom": {"Al": [[3.94, 1.5, 0.46], [8.79, 0.21, 8.57], [2.82, 7.08, 1.59], [6.99, 2.45, 4.09], [8.3, 0.56, 5.51], [5.85, 4.24, 2.59], [5.96, 7.18, 2.4], [9.11, 7.41, 2.21], [8.46, 5.13, 9.77], [8.89, 5.59, 6.84], [8.16, 8.58, 6.74], [0.41, 8.7, 7.82]], "O": [[4.14, 0.07, 6.15], [7.23, 1.19, 8.75], [7.45, 4.56, 6.83], [0.24, 2.84, 5.76], [9.94, 6.26, 3.18], [0.76, 3.84, 2.95], [7.29, 9.62, 5.62], [9.41, 5.23, 0.7], [2.16, 1.19, 4.21], [5.59, 5.82, 3.45], [9.56, 1.38, 9.66], [1.46, 9.97, 7.21], [5.33, 2.96, 3.8], [3.91, 10.37, 1.28], [7.51, 7.13, 1.62], [9.63, 0.85, 4.4], [5.74, 1.64, 0.77], [1.67, 8.33, 2.18], [4.6, 0.34, 3.7], [9.91, 8.22, 6.45], [3.65, 8.33, 3.99], [0.92, 3.68, 10.42], [4.45, 9.58, 8.66], [6.07, 8.96, 0.33], [9.66, 5.48, 8.46], [7.39, 2.02, 5.74], [0.54, 0.08, 1.63], [7.31, 0.92, 3.27], [1.89, 6.59, 5.33], [7.69, 9.14, 8.34], [5.53, 4.23, 8.6], [3.76, 1.95, 9.24], [2.85, 3.94, 4.94], [4.67, 6.91, 1.16], [2.54, 2.18, 1.28], [9.36, 0.36, 6.89], [5.15, 7.45, 5.95], [9.27, 8.76, 3.34], [1.12, 9.44, 4.59], [9.31, 2.29, 1.54], [7.72, 6.93, 6.63], [4.88, 6.86, 8.96], [7.65, 3.86, 3.34], [1.71, 6.0, 0.7], [10.12, 5.55, 5.63], [2.45, 1.94, 6.82], [1.67, 4.57, 7.47], [4.35, 5.19, 6.55], [9.94, 9.38, 9.15], [4.34, 4.16, 1.51], [4.95, 2.56, 6.72], [7.31, 6.44, 9.48], [6.72, 4.25, 0.92], [1.12, 7.5, 8.87], [9.71, 8.07, 0.72], [6.09, 8.75, 3.17], [3.22, 4.75, 9.56], [7.94, 10.41, 0.95], [7.97, 3.53, 9.27], [2.86, 8.2, 0.07], [2.87, 5.86, 2.91], [1.73, 0.23, 9.79]], "Ti": [[1.12, 4.33, 5.65], [4.54, 8.38, 9.93]], "Zr": [[3.11, 0.38, 8.03], [2.26, 4.23, 1.66], [5.94, 6.11, 7.36], [1.13, 5.46, 9.3], [5.12, 5.17, 10.39], [6.78, 2.82, 7.6], [0.8, 0.82, 5.71], [3.76, 6.14, 4.75], [1.0, 8.98, 0.16], [7.92, 8.32, 10.21], [0.65, 1.74, 0.28], [9.44, 4.31, 2.42], [2.6, 9.91, 3.19], [5.22, 9.25, 5.07], [7.71, 2.11, 0.15], [0.29, 7.52, 4.64], [9.24, 0.11, 2.57], [3.89, 1.97, 5.0], [5.9, 10.4, 1.95], [3.53, 3.67, 7.81]]}}, "density": {"method": "The volume that VASP's r²SCAN+rVV10 gave after the learned potential's quench.", "known_error": "It was 4% from the measured density (root mean square) in 45 oxide glasses and dense films.", "g_per_cm3": 4.63}, "thermal_conductivity": {"method": "Calculated by the harmonic theory of Allen and Feldman, in r²SCAN+rVV10 without spin, by our plane-wave PAW DFT code. That relaxed the cell's atoms again at its volume, to 0.003 eV/Å, and found its force constants by perturbation theory, at 500 eV and Γ. They were interpolated to 4×4×4 wavevectors, with the long-ranged forces of the Born charges. A mode's diffusivity sums its couplings to the others by the heat flux, and we gave that sum's delta function a Gaussian's standard deviation of 1.3 meV, which is four spacings of the lower half of the modes. The modes have Bose–Einstein statistics, and the structure is frozen at every temperature. Anharmonicity, the long free paths of sound waves, any electrons' heat and a film's interfaces are left out.", "known_error": "It usually reads low, and it failed its check on films. For about 55 bulk oxide glasses at room temperature, it gave a median 0.8 of the measured value, and 0.65 to 1.1 for eight in ten. About a quarter of those were measured as diffusivities, which we multiplied by our own heat capacities. For 19 oxide and nitride films the median was 0.8 too, but that range was 0.5 to 1.6, and it predicted the changes between one laboratory's films no better than assuming none. In–Zn and In–Ga–Zn oxides read 0.45 to 0.75, and no oxide of Hf or Zr could be checked. Other temperatures are nearly unchecked, and the cold values can be much lower still, as Si₃N₄'s was at 100 K.", "at_300_k_w_per_m_k": 1.1, "along_x_y_and_z_at_300_k_w_per_m_k": [1.08, 1.19, 1.03], "by_temperature_w_per_m_k": {"100 K": 0.504, "150 K": 0.731, "200 K": 0.895, "250 K": 1.01, "300 K": 1.1, "400 K": 1.21, "500 K": 1.27, "600 K": 1.31}}, "dielectric_response": {"method": "Perturbation theory in r²SCAN+rVV10 by our DFT code, on a shifted 2×2×2 mesh, with the ions' part from the harmonic modes at Γ. One soft mode can dominate that part in a cell.", "known_error": "These weren't themselves checked against measurements. In 356 oxide cells both constants were a median 2% above those of a method in VASP, whose static constant erred by about 25% against measured oxides. That one was 1.6 to 1.8 times too high for five of nine films with much La or Zr, and only 0.4 to 0.6 of the four highest measured constants, those of Nb₂O₅, SrTa₂O₆, LaLuO₃ and a bismuth borate.", "electronic_dielectric_constant": 4.07, "static_dielectric_constant": 18.6, "mean_born_charges_e": {"Al": 2.97, "O": -2.34, "Ti": 4.6, "Zr": 5.01}}, "run_times": ["r²SCAN+rVV10 relaxation, perturbation theory with a field and Allen–Feldman sums in our DFT code (96 atoms): 375 s on 16 vCPUs (AMD EPYC)."]}